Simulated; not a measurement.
{"formula": "BaLaZnNbO6", "space_group": "P1", "property": "dielectric response", "method": {"name": "r²SCAN perturbation theory, at 0 K", "program": "dft", "known_error": "In our tests against measurements, in r²SCAN, electronic permittivities under 5, in transition metals' compounds, were typically 10% off (4 crystals), and static ones from 20 to 40 were 16% off (20, mostly measured at room temperature)."}, "notes": ["The indices and the reflectance, at normal incidence, hold well below the gap and above the vibrations, and the polarisability is by Clausius and Mossotti's relation. A single permittivity is a mean over directions, and the single index and the reflectance follow from the mean electronic permittivity. The principal indices are listed lowest first, and the birefringence is their spread.", "Tensors have x along a and y in the plane of a and b, and a Born tensor is that of the atom at its site's listed position, with a row for each direction of the field. An element's sites are numbered in the structure's order.", "The listed frequencies are harmonic, at Γ and transverse, with each degenerate set given once. Stability away from Γ wasn't calculated.", "The static permittivity is for a cell that keeps its shape, so it leaves out any part from a piezoelectric strain.", "The remaining notes are on the crystal's structure and ground state.", "In a wide-gap oxide of Ti, V, Nb, Ta, Mo or W, the gap in r²SCAN is typically 0 to 15% below the measured edge of absorption, by our tests."], "caution": "Some of these results are doubtful; see the notes after them.", "structure": {"cell": {"a": 5.718, "b": 5.698, "c": 5.699, "alpha": 90.37, "beta": 119.58, "gamma": 119.59}, "sites": [["Ba", "1a", 0, 0, 0], ["La", "1a", 0.0017, 0.5115, 0.4882], ["Zn", "1a", 0.501, 0.252, 0.7488], ["Nb", "1a", 0.5011, 0.7489, 0.2511], ["O", "1a", 0.0156, 0.5226, 0.0445], ["O", "1a", 0.464, 0.537, 0.5268], ["O", "1a", 0.4663, 0.9262, 0.951], ["O", "1a", 0.5001, 0.4632, 0.0548], ["O", "1a", 0.5777, 0.079, 0.4828], ["O", "1a", 0.9879, 0.955, 0.4862]], "relaxed_in": "r²SCAN", "starting_structure": "a calculated one from the Alexandria database"}, "values": {"static_permittivity": 39.1, "electronic_permittivity": 4.82, "ionic_permittivity": 34.2, "refractive_index": 2.2, "principal_refractive_indices": [2.179, 2.19, 2.219], "birefringence": 0.04, "reflectance_below_the_gap": 0.14, "electronic_polarisability_Å3_per_formula_unit": 17.7, "static_permittivity_tensor": [[45.2, -7.6, 1.0], [-7.6, 34.5, -4.9], [1.0, -4.9, 37.5]], "electronic_permittivity_tensor": [[4.9, 0.04, 0.03], [0.04, 4.81, 0], [0.03, 0, 4.75]], "born_charges_e": [{"site": "Ba", "mean": 2.74, "tensor": [[2.72, 0.07, 0.07], [0.17, 2.78, 0.04], [0.09, 0.1, 2.71]]}, {"site": "La", "mean": 4.34, "tensor": [[4.6, -0.04, 0.14], [0.36, 4.28, -0.17], [0.13, 0.18, 4.13]]}, {"site": "Zn", "mean": 2.91, "tensor": [[2.87, 0.15, 0], [-0.13, 2.91, 0.16], [0.03, -0.09, 2.95]]}, {"site": "Nb", "mean": 6.35, "tensor": [[6.57, 0.19, -0.07], [-0.29, 6.3, 0.08], [-0.08, -0.31, 6.18]]}, {"site": "O1", "mean": -2.69, "tensor": [[-3.28, -0.71, -0.51], [-0.57, -2.25, -0.26], [-0.58, -0.22, -2.55]]}, {"site": "O2", "mean": -2.73, "tensor": [[-2.57, -0.39, 0.16], [-0.35, -2.94, 0.82], [0.21, 0.91, -2.69]]}, {"site": "O3", "mean": -2.73, "tensor": [[-1.93, -0.17, 0.03], [-0.14, -2.87, 0.9], [0.04, 0.84, -3.39]]}, {"site": "O4", "mean": -2.7, "tensor": [[-3.09, 0.74, 0.4], [0.79, -2.57, -0.51], [0.45, -0.51, -2.44]]}, {"site": "O5", "mean": -2.77, "tensor": [[-2.62, 0.44, 0.58], [0.41, -3.27, -0.73], [0.55, -0.68, -2.42]]}, {"site": "O6", "mean": -2.7, "tensor": [[-3.25, -0.28, -0.8], [-0.25, -2.38, -0.31], [-0.83, -0.21, -2.48]]}], "infrared_active_frequencies_cm-1": [88, 95, 113, 127, 141, 141, 144, 155, 172, 176, 192, 245, 248, 251, 305, 307, 316, 328, 397, 408, 416, 481, 482, 522, 534, 552, 752], "permittivity_that_each_adds": [6.24, 1.06, 2.5, 0.96, 0.88, 1.21, 0.67, 0.61, 4.68, 4.58, 4.91, 0.07, 0.13, 0.15, 1.31, 1.23, 1.71, 0.12, 0.01, 0.02, 0.01, 0.0, 0.04, 0.43, 0.38, 0.31, 0.0], "other_optical_frequencies_cm-1": [], "highest_polar_longitudinal_frequency_cm-1": 754}, "ground_state": {"method": "r²SCAN", "program": "dft", "energy_above_hull_meV_per_atom": 42, "magnetic_order": "none"}, "notes_on_the_results": {"notes": ["The k-mesh may be coarse for the vibrations. It wasn't refined further, since a small error in their forces would change the static permittivity by under 4%.", "Of the 34.2 that the ions add to the mean permittivity, 6.24 comes from the vibration at 88 cm⁻¹ (kinetic energy 75% O and 21% La), 4.91 from that at 192 cm⁻¹ (44% O and 40% Zn) and 4.68 from that at 172 cm⁻¹ (55% Zn and 36% O). The polar vibrations' mean frequency, weighted by what each adds and taken over inverse squares, is 136 cm⁻¹.", "The lowest optical vibration's kinetic energy is 75% O and 21% La, and the highest one's 100% O."]}, "run_times": {"this_property": ["r²SCAN DFPT Γ-point phonons, permittivity and Born charges with their ground state (10 atoms, 4×4×4 k-mesh, further k-points of its own for the field's response): 39 s on 16 vCPUs (Intel Xeon)."]}}